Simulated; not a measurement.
{"material": "amorphous Ge₂₅Se₇₅", "nominal_atomic_percent": {"Ge": 25.0, "Se": 75.0}, "how_its_cells_were_made": "A learned potential (a NEP) cooled 6 melts of about 100 atoms (starting temperature 1200 K) at 0.7 K/ps, under 0.3 GPa, and another, PET-MAD, annealed them. VASP, in r²SCAN+rVV10 without spin, then relaxed each glass's atoms and volume at 0 K. The melts were cooled under a load, which was chosen to bring six trial glasses near their measured densities. So fast a quench leaves more disorder than a real glass has, and the composition may really crystallise or unmix.", "cells": 6, "density": {"method": "The volume that VASP's r²SCAN+rVV10 gave after the learned potential's quench.", "known_error": "It was about 4% under the measured density in 32 chalcogenide glasses and films.", "g_per_cm3": 4.18}, "thermal_conductivity": {"method": "Calculated by the harmonic theory of Allen and Feldman, in r²SCAN+rVV10 without spin, by our plane-wave PAW DFT code. That relaxed each cell's atoms again at its volume, to 0.003 eV/Å, and found its force constants by perturbation theory, at 300 eV and Γ. They were interpolated to 4×4×4 wavevectors, with the long-ranged forces of the Born charges. A mode's diffusivity sums its couplings to the others by the heat flux, and we gave that sum's delta function a Gaussian's standard deviation of 0.39 to 0.4 meV, which is four spacings of the lower half of the modes. The modes have Bose–Einstein statistics, and the structure is frozen at every temperature. Anharmonicity, the long free paths of sound waves, any electrons' heat and a film's interfaces are left out.", "known_error": "It usually reads low, and it failed its check on changes. For about 35 chalcogenide glasses and films at room temperature, it gave a median of about 0.75 of the measured value, and 0.6 to 1.15 for eight in ten. Most bulk selenides read about 0.7, as did Ge₂Sb₂Te₅, the best-measured film, while one laboratory's films and two Te-rich glasses mostly read high. It followed the changes among bulk Ge–Ga–Se glasses, but among like tellurides it did worse than assuming none. Other temperatures are unchecked, and many such glasses soften or crystallise below 600 K.", "numerical_tests": "In tests on about ten chalcogenide cells, another k-point moved the value at 300 K by up to 4%, and the recommended 500 eV by about 1% at most. Leaving out the Born charges' forces lowered it by 2 to 6%. VASP's force constants, with our own sum, gave 7% more in one cell. Twice the atoms moved GeSe₂'s by −1 ± 3%.", "at_300_k_w_per_m_k": 0.143, "its_standard_error_over_the_cells": 0.002, "by_cell_at_300_k_w_per_m_k": {"1": 0.151, "2": 0.142, "3": 0.139, "4": 0.138, "5": 0.14, "6": 0.146}, "thermal_diffusivity_at_300_k_mm2_per_s": 0.112, "by_temperature_w_per_m_k": {"100 K": 0.126, "150 K": 0.135, "200 K": 0.139, "250 K": 0.142, "300 K": 0.143, "400 K": 0.144, "500 K": 0.145, "600 K": 0.145}}, "minimum_thermal_conductivity": {"method": "Cahill and Pohl's formula, for comparison, with the speeds of sound from Voigt's averages of VASP's r²SCAN+rVV10 elastic constants. For those a learned potential proposed how the ions follow a strain.", "known_error": "It reads high. For about 35 chalcogenides, the value at 300 K was a median 1.3 times the measured one, and 1.1 to 2.1 for eight in ten. Such cells' Young's moduli average about 14% under the measured ones, so the speeds are probably a little low.", "longitudinal_and_transverse_speeds_km_per_s": [2.16, 1.17], "at_300_k_w_per_m_k": 0.25, "at_high_temperature_w_per_m_k": 0.25}, "thermodynamics": {"method": "Our harmonic sums over the same r²SCAN+rVV10 modes of our DFT code, at constant volume.", "known_error": "They weren't checked against measurements. They leave out anharmonicity, expansion, the glass transition and the configurational entropy.", "heat_capacity_j_per_g_k": {"100 K": 0.217, "150 K": 0.262, "200 K": 0.284, "250 K": 0.297, "300 K": 0.304, "400 K": 0.312, "500 K": 0.315, "600 K": 0.317}, "vibrational_entropy_at_300_k_j_per_k_and_mole_of_atoms": 40.5, "zero_point_energy_mev_per_atom": 28.1}, "vibrations": {"method": "Our sums over the same harmonic r²SCAN+rVV10 modes and Allen–Feldman diffusivities of our DFT code, with the cells pooled. A participation ratio is 1 where all atoms share a mode's energy equally.", "known_error": "They weren't checked against measurements. In four cells of various glasses, VASP's wavenumbers agreed within about 5 cm⁻¹ (root mean square). So small a cell describes the lowest band poorly, and overstates a localised mode's participation ratio.", "columns": ["per cent of the modes", "their mean diffusivity in mm²/s", "per cent of the conductivity at 300 K", "their mean participation ratio at Γ", "per cent of the infrared intensity at Γ, by the Born charges of every cell"], "by_wavenumber_per_cm": {"0 to 20": [2.7, 0.441, 11.4, 0.41, 0.1], "20 to 40": [8.5, 0.27, 21.6, 0.45, 0.4], "40 to 60": [10.0, 0.206, 19.4, 0.47, 0.8], "60 to 80": [10.6, 0.158, 15.7, 0.44, 1.6], "80 to 100": [10.4, 0.116, 11.2, 0.43, 2.7], "100 to 120": [8.5, 0.092, 7.2, 0.38, 2.9], "120 to 140": [6.0, 0.059, 3.2, 0.31, 1.6], "140 to 160": [1.6, 0.015, 0.2, 0.16, 0.3], "160 to 180": [0.6, 0.003, 0.0, 0.08, 0.6], "180 to 200": [5.5, 0.017, 0.8, 0.13, 2.1], "200 to 220": [2.7, 0.007, 0.2, 0.09, 1.4], "220 to 240": [3.4, 0.009, 0.3, 0.08, 9.9], "240 to 260": [7.2, 0.035, 2.1, 0.17, 32.9], "260 to 280": [9.8, 0.043, 3.5, 0.2, 20.2], "280 to 300": [6.7, 0.039, 2.1, 0.19, 12.0], "300 to 320": [4.8, 0.03, 1.2, 0.15, 8.6], "320 to 340": [0.7, 0.012, 0.1, 0.07, 1.6], "340 to 360": [0.1, 0.003, 0.0, 0.02, 0.3]}}, "dielectric_response": {"method": "Perturbation theory in r²SCAN+rVV10 by our DFT code, on one shifted k-point, with the ions' part from the harmonic modes at Γ. One soft mode can dominate that part in a cell, so these are medians over every cell.", "known_error": "These weren't checked against measurements, and defect levels in a quenched cell's gap can inflate them. In 99 chalcogenide cells the electronic constant was a median 6% above that of a method in VASP, and the static one 9%.", "electronic_dielectric_constant": 6.38, "static_dielectric_constant": 8.53, "mean_born_charges_e": {"Ge": 2.39, "Se": -0.8}}, "run_times": ["r²SCAN+rVV10 relaxation, perturbation theory with a field and Allen–Feldman sums in our DFT code, 6 runs (100 atoms): 934 to 1,298 s each on 16 vCPUs (AMD EPYC)."]}